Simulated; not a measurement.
{"formula": "K3Pu3SnS8", "space_group": "R-3m", "property": "magnetic ground state among collinear orders", "method": {"name": "r²SCAN+rVV10", "program": "dft", "known_error": "On compounds of Ce, Yb and the actinides in our tests, it told rightly whether a magnet has a net moment or is an antiferromagnet in 29 of 41, and gave moments to 30 of 43 that have no magnetic order."}, "notes": ["The moments are spins alone, and a site's is that within a sphere whose radius is about 0.4 of its atom's shortest bond.", "A label such as S1 counts that element's sites, in the structure's order.", "The values with spin–orbit coupling rest on a further run, with no atom moved and the spins started along c. All the others leave it out. A small change in an actinide's spin doesn't show that the coupling matters little.", "The polarisation is averaged over about 0.1 eV.", "A partly filled 5f shell has several states in r²SCAN, and a calculation can end in one that is up to 0.1 eV per atom above the lowest, with another gap and another ranking of the magnetic orders.", "The moments on plutonium are the spins alone, without the orbital moment, which opposes the spin and is usually as large or larger. The real moments on plutonium, and their order, may be quite different, or they may vanish. With five 5f electrons plutonium's real moment is about 1 μB at most, and with six it is zero, so a larger spin here doesn't mean a larger real moment.", "r²SCAN+rVV10 can give a metal moments that are too large, or that the real one lacks, and can choose the wrong order."], "caution": "Some of these results are doubtful; see the notes after them.", "values": {"magnetic_order": "ferromagnetic", "kind_of_order_is_decided_in_this_method": false, "net_moment_μB_per_formula_unit": 14.63, "magnetisation_T": 0.41, "site_moments_μB": {"Pu": 4.64, "Sn": 0.03, "S1": -0.08, "S2": -0.05}, "spin_polarisation_at_fermi_level_percent": 84, "with_spin_orbit": {"sizes_of_spin_moments_μB": {"Pu": 4.44}, "net_spin_moment_μB_per_formula_unit": 14.09}, "without_it_on_the_same_k_points": {"sizes_of_spin_moments_μB": {"Pu": 4.66}, "net_spin_moment_μB_per_formula_unit": 14.75}, "list_of_orders": [{"order": "parallel spins", "energy_meV_per_magnetic_atom": 0}, {"order": "spins opposed in none of the Pu–Pu pairs at 4.05 Å and all at 7.69 Å", "energy_meV_per_magnetic_atom": 0.0}, {"order": "spins opposed in 1/3 of the Pu–Pu pairs at 4.05 Å and 2/3 at 7.69 Å", "energy_meV_per_magnetic_atom": 15.1}, {"order": "spins opposed in 1/3 of the Pu–Pu pairs at 4.05 Å and 5/6 at 7.69 Å", "energy_meV_per_magnetic_atom": 15.2}]}, "structure": {"cell": {"a": 8.094, "c": 21.984}, "sites": [["K", "9d", 0.5, 0, 0.5], ["Pu", "9e", 0.5, 0, 0], ["Sn", "3a", 0, 0, 0], ["S", "6c", 0, 0, 0.2646], ["S", "18h", 0.1745, 0.8255, 0.6016]], "relaxed_in": "r²SCAN+rVV10", "starting_structure": "a calculated one from the Alexandria database"}, "ground_state": {"method": "r²SCAN+rVV10", "program": "dft", "energy_above_hull_meV_per_atom": 28}, "notes_on_the_results": {"notes": ["By their coarse meshes of k-points, the list's energies can be several meV off.", "The magnetic order is undecided, since the lowest states are too close to rank with confidence. One of them has opposed spins and no net moment, and the values are for another.", "No state is clearly lower than this one, of those found from seven collinear starts. The list's distances and energies, per Pu, are from rougher runs with fewer k-points, on the structure relaxed from parallel spins. With the full k-points, and relaxed only where that promised a gain, the best other state lies 0.1 meV per Pu lower. That is so slight that parallel spins are shown by convention. The list leaves out further states, from +33 up.", "The majority spin has a gap of 0.10 eV, with the Fermi level within 0.05 eV of its upper edge. r²SCAN puts the filled 5f levels of plutonium too high and the empty ones too low, which can close a gap, and then makes its magnetic order and spin polarisation unreliable."]}}